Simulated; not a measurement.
{"formula": "La2MgNiO6", "space_group": "R-3", "property": "point defect", "of": {"defect": "O vacancy"}, "method": {"name": "HSE06 supercell at one k-point, with the atoms held where r²SCAN left them after a search in PBEsol, and corrected for its size, with a higher spin's energy counted from its closed shell's by a second code", "program": "VASP 6.6.1, with our DFT code for the band gap and the permittivities, our DFT code for the energy of a higher spin against its closed shell, and pydefect 0.10.1 for the correction", "known_error": "Seven anion vacancies' levels were 0.5 eV from measured ones on average. None of those checks against measurement had a state whose energy was counted from its closed shell's by a second code, as one is here."}, "notes": ["Charges from +2 to 0 were calculated, in a supercell of 80 atoms whose images lie 10.8 Å apart. There, at one mean-value k-point, away from Γ, VASP relaxed six defect structures with PBEsol, and then, with r²SCAN, the best at each charge that the defect held. A relaxation stops, often at its first step in the second functional, once it is predicted to gain under 4 meV more in the first or 8 meV in the second, and that gain is counted. One that runs out of steps may have up to 50 meV left. The size correction (after Kumagai and Oba) uses a static permittivity of 22 to 27 by axis.", "In such a compound of Ni, HSE06's gap may be too wide as well as too narrow, and the levels' depths err with it.", "The remaining notes are on the crystal's structure and ground state.", "The gap in r²SCAN is typically 20 to 30% too narrow, by our tests."], "caution": "Some of these results are doubtful; see the notes after them.", "structure": {"cell": {"a": 5.474, "c": 13.174}, "sites": [["La", "6c", 0, 0, 0.2508], ["Mg", "3a", 0, 0, 0], ["Ni", "3b", 0, 0, 0.5], ["O", "18f", 0.0152, 0.4572, 0.2475]], "relaxed_in": "r²SCAN", "starting_structure": "a calculated one from the Materials Project"}, "values": {"host_band_gap_eV": 2.67, "stable_charges": [2, 1, 0], "further_charges_may_be_stable": true, "transition_levels": [{"charges": "+2/+1", "above_valence_band_eV": 0.55, "below_conduction_band_eV": 2.13}, {"charges": "+1/0", "above_valence_band_eV": 1.55, "below_conduction_band_eV": 1.13}]}, "ground_state": {"method": "r²SCAN", "program": "our DFT code", "energy_above_hull_meV_per_atom": 0, "magnetic_order": "none"}, "notes_on_the_results": {"notes": ["VASP then ran HSE06 on three of the defect's structures and on the perfect cell, with the atoms held. Those are the states that were stable in r²SCAN or might become so, and the hybrid hasn't tested any other charge. The valence-band top is the perfect cell's highest level, moved by r²SCAN's step from its k-point to the true top, and the gap of 2.7 eV is HSE06's by our DFT code.", "As the Fermi level rises through the gap, the defect's charge goes from +2 to +1, then 0. (+2/+1) lies 0.55 eV above the valence-band top and 2.13 eV below the conduction-band bottom. (+1/0) lies 1.55 eV above the valence-band top and 1.13 eV below the conduction-band bottom. No negative state was found to be stable in the gap.", "Counting from the valence-band top, the study from r²SCAN's energies, in the same gap, has (+2/+1) at 1.04 eV; (+1/0) at 2.22 eV.", "At a charge of +2, its nearest Ni (at first 1.87 Å away) moves about 0.05 Å outwards, and its nearest Mg (at first 2.02 Å away) moves about 0.15 Å outwards. At a charge of +1, with one unpaired electron and 77% of the atoms' spin on one Ni, its nearest Ni (at first 1.87 Å away) moves by under 0.05 Å on average, and its nearest Mg (at first 2.02 Å away) moves about 0.15 Å outwards. At a charge of 0, with two unpaired electrons and 77% of the atoms' spin on two Ni, its nearest Ni (at first 1.87 Å away) moves by under 0.05 Å on average, and its nearest Mg (at first 2.02 Å away) moves about 0.1 Å outwards.", "Where a closed shell's last filled and first empty orbitals lay close in energy and were at least partly localised, our DFT code relaxed it in r²SCAN both without spin and as a triplet. For the charge of 0, where they lay 0.41 eV apart, the triplet was then relaxed in VASP too, and there it lies 0.33 eV higher than the closed shell once the spread carriers have moved with the band edges (0.15 eV lower before). So the spin at 0 is unsure in r²SCAN. Our DFT code then ran HSE06 on both spins, each held at its own structure in r²SCAN. The higher spin's energy is VASP's for the closed shell plus our DFT code's difference, and its atoms' spins are our DFT code's, by Hirshfeld's partition. In HSE06 the triplet at 0 is 0.82 eV lower than the closed shell, and takes its place. At the closed shell's structure instead, the triplet lies 0.07 eV higher than the closed shell. No state with opposed spins and no net moment was sought.", "No run was made at a negative charge, since the search stops where PBEsol shows no level of the defect's own for more electrons, so such a state isn't ruled out.", "Each charge's spin was chosen at a k-point that splits degenerate levels, and in PBEsol unless another came close there or a triplet was run as above, so a higher one may be the true one. The host's Ni may turn high-spin beside a defect, which wasn't sought, so lower states may have been missed."]}, "run_times": {"this_property": ["Our DFT code, r²SCAN single point (10 atoms, 98 k-points): 15 s on 4 vCPUs (Intel Xeon).", "Our DFT code, HSE06 single point with band energies (10 atoms, 98 k-points, bands at 1 k-point): 42 s on 16 vCPUs (Intel Xeon).", "Our DFT code, r²SCAN single point with band energies (10 atoms, 162 k-points, bands at 4 k-points): 8 s on 4 vCPUs (Intel Xeon).", "Our DFT code, r²SCAN DFPT Γ-point phonons, permittivity and Born charges with their ground state (10 atoms, 5×5×5 k-mesh, further k-points of its own for the field's response): 14 s on 16 vCPUs (AMD EPYC).", "pydefect, finite-size charge corrections, 7 runs: 2 to 4 s each on 4 vCPUs, summing to 19 s.", "Our DFT code, r²SCAN relaxation of a supercell's atoms, to compare its spins, 2 runs (79 atoms, 1 k-point): 2.1 min (2 steps) and 22 min (spin-polarised, 12 steps) on 4 vCPUs (Intel Xeon).", "Our DFT code, HSE06 single point of a supercell, to compare its spins, 3 runs (79 atoms, 1 k-point): from 2.6 min to 8.6 min (spin-polarised) on 4 vCPUs (Intel Xeon), summing to 18 min.", "Its runs, timed or not, include those on the perfect crystal, and the semilocal search for the defect's structures."]}}